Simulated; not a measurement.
{"material": "amorphous Al₅₁Si₂₇Hf₁₁Ta₁₁ oxide", "family": "amorphous high-κ oxides", "design": {"base": "Al", "second": "Ta", "second_percent": 11, "third": "Hf", "third_percent": 11, "fourth": "Si", "fourth_percent": 27, "nitrogen": 0}, "nominal_atomic_percent": {"Al": 18.21, "Hf": 3.93, "O": 64.29, "Si": 9.64, "Ta": 3.93}, "method": "One cell of this glass, which learned potentials quenched from the melt and DFT then relaxed. One cell's values scatter about the glass's. Springs kept the hot anions from pairing. So fast a quench leaves more disorder than a real glass has, and the composition may really crystallise or unmix. VASP then calculated the cells in r²SCAN+rVV10 at one k-point, without spin. A cell counts as relaxed if no force is over 0.15 eV/Å. A learned potential proposes how the ions follow a strain or a field, and directions in which it slides are pinned. That can leave one cell's modulus a fifth too high. The moduli are Voigt's averages, an upper bound. Neighbours are counted within 1.32 times the cation's usual distance to its three nearest anions, and their means are over the cations. The mean bond length averages each kind of bond's median. The formation energy is from the elements' crystals and molecules, whose runs had their own cutoff and k-meshes, with no correction. The electrons' responses are plain r²SCAN's. The spectrum is of independent electrons on a finer mesh, with the empty bands raised by HSE06's shift. Tauc's line is fitted where α is 30,000 to 200,000 per cm, and no gap is given where it ends well below the cells' lowest transitions. The index is at 633 nm, from ε∞ in a finite field, with that spectrum's dispersion.", "check_against_measurements": {"summary": "Against measurements on dense films and bulk glasses of oxides and oxynitrides, this method's mean error, and its root-mean-square error in a change, were: density 1% low and 5% (45 cases); Young's modulus 18% low and 21% (29 cases); index 1% high and 3% (34 cases); dielectric constant κ 3% low and 37% (76 cases); Tauc gap 13% low and 23% (31 cases, and 1 with no value). Over amorphous materials of all sorts, they were 1% high and 2% for 50 bond lengths, and 1% high and 13% for 53 coordination numbers. No formation energy or thermal conductivity was compared.", "properties": {"density": {"bar": "met", "least_change_taken_as_resolved": "12%"}, "Young's modulus": {"bar": "missed, with an error in a change of 21% (23% among films), against a bar of 11% and 64% for predicting no change", "least_change_taken_as_resolved": "26%"}, "refractive index": {"bar": "missed, with an error in a change of 4.1% among films, against a bar of 3.5% and 19% for predicting no change", "least_change_taken_as_resolved": "7%"}, "dielectric constant κ": {"bar": "missed, with an error in a change of 37% (45% among films), against a bar of 15% and 90% for predicting no change", "least_change_taken_as_resolved": "57%"}, "Tauc gap": {"bar": "missed, with an error in a change of 23%, against a bar of 9% and 39% for predicting no change", "least_change_taken_as_resolved": "26%"}, "mean bond length": {"bar": "missed, with an error in a change of 2.7% among films, against a bar of 2% and 22% for predicting no change", "least_change_taken_as_resolved": "4%"}, "mean coordination number": {"bar": "missed, with an error in a change of 13% (15% among films), against a bar of 10% and 69% for predicting no change", "least_change_taken_as_resolved": "17%"}}}, "atoms_in_the_cell": {"Al": 18, "Hf": 4, "O": 65, "Si": 10, "Ta": 4}, "density_g_per_cm3": 4.241, "youngs_modulus_gpa": 116.229, "mean_coordination": 4.583, "mean_bond_length_angstrom": 1.816, "formation_energy_ev_per_atom": -3.131, "static_dielectric_constant": 7.731, "refractive_index": 1.712, "tauc_gap_ev": 5.509, "bulk_modulus_gpa": 92.191, "shear_modulus_gpa": 45.054, "electronic_dielectric_constant": 2.873, "hse06_gap_between_levels_at_gamma_ev": 5.086, "failures": [], "structure_from_the_learned_potential": {"cubic_cell_side_angstrom": 10.862, "positions_angstrom": {"Al": [[9.034, 7.965, 2.91], [0.078, 7.194, 0.268], [8.457, 9.044, 5.349], [9.528, 5.392, 1.862], [0.283, 4.267, 9.743], [2.976, 3.976, 5.021], [3.731, 4.351, 2.056], [5.797, 9.261, 7.28], [3.018, 8.747, 6.1], [5.081, 1.667, 2.648], [7.977, 1.119, 3.938], [7.891, 7.906, 10.117], [9.311, 0.585, 6.27], [6.927, 1.331, 8.076], [10.18, 9.894, 10.062], [0.635, 9.984, 6.938], [9.305, 1.887, 9.344], [3.034, 7.05, 0.436]], "Hf": [[7.563, 4.057, 10.289], [2.162, 9.889, 9.639], [6.731, 5.057, 3.054], [5.69, 8.215, 4.33]], "O": [[10.256, 7.107, 1.887], [0.285, 0.892, 6.454], [0.86, 1.1, 2.587], [7.6, 4.927, 8.456], [7.844, 7.568, 8.419], [4.705, 9.332, 5.87], [5.451, 4.761, 10.397], [2.237, 4.921, 6.242], [2.479, 0.947, 9.567], [9.472, 0.572, 10.604], [8.038, 10.765, 5.174], [5.238, 3.419, 2.362], [10.77, 3.535, 6.264], [2.798, 7.15, 7.158], [3.24, 5.201, 0.506], [0.082, 2.418, 8.62], [0.67, 10.162, 0.335], [4.195, 3.016, 9.209], [2.526, 3.092, 1.901], [3.516, 7.693, 4.575], [7.348, 2.219, 9.586], [9.752, 7.949, 4.587], [9.616, 8.248, 10.379], [8.815, 1.23, 2.431], [0.259, 9.937, 8.664], [8.197, 6.353, 2.758], [9.769, 9.595, 2.383], [10.709, 5.407, 0.26], [9.762, 9.686, 6.461], [5.327, 5.868, 1.883], [5.187, 8.869, 2.482], [1.283, 9.008, 5.46], [6.202, 10.661, 8.126], [9.918, 4.468, 3.463], [6.977, 9.172, 0.008], [2.691, 7.309, 2.08], [6.474, 2.316, 6.72], [4.883, 8.138, 8.299], [8.049, 4.313, 1.392], [3.587, 5.701, 8.935], [7.019, 8.29, 6.208], [4.621, 3.442, 5.174], [9.498, 3.523, 10.071], [2.399, 9.747, 7.526], [1.656, 7.724, 10.433], [7.591, 8.727, 3.727], [0.307, 6.86, 6.507], [6.037, 6.319, 4.41], [8.715, 1.134, 7.825], [6.249, 1.602, 4.071], [3.536, 1.038, 3.118], [7.246, 6.427, 10.832], [3.19, 5.181, 3.587], [2.052, 3.639, 9.849], [1.94, 2.712, 4.438], [4.714, 7.414, 10.847], [0.754, 5.417, 8.486], [9.054, 2.059, 5.061], [2.273, 2.446, 7.375], [1.141, 6.739, 4.066], [5.433, 5.982, 7.067], [8.643, 5.551, 6.011], [3.762, 9.752, 10.823], [5.735, 0.591, 1.428], [7.256, 3.816, 4.663]], "Si": [[3.744, 4.437, 9.947], [2.7, 2.381, 8.959], [0.67, 2.346, 7.102], [2.215, 1.972, 3.023], [4.247, 6.735, 7.89], [5.685, 6.2, 0.351], [0.38, 7.666, 5.118], [1.482, 5.955, 7.176], [2.672, 6.761, 3.557], [6.049, 2.791, 5.283]], "Ta": [[9.33, 3.978, 5.112], [7.334, 6.253, 7.219], [5.394, 9.72, 0.865], [10.29, 0.308, 1.68]]}}, "structure_relaxed_by_dft": {"cubic_cell_side_angstrom": 10.83, "positions_angstrom": {"Al": [[9.002, 7.953, 2.887], [0.084, 7.174, 0.262], [8.426, 9.022, 5.325], [9.51, 5.387, 1.853], [0.279, 4.257, 9.717], [2.969, 3.982, 5.009], [3.742, 4.349, 2.056], [5.785, 9.233, 7.265], [3.012, 8.736, 6.079], [5.073, 1.651, 2.635], [7.952, 1.116, 3.916], [7.874, 7.863, 10.065], [9.284, 0.588, 6.24], [6.906, 1.327, 8.063], [10.138, 9.864, 10.027], [0.634, 9.962, 6.911], [9.274, 1.894, 9.316], [3.028, 7.045, 0.439]], "Hf": [[7.525, 4.049, 10.255], [2.147, 9.841, 9.603], [6.73, 5.019, 3.047], [5.67, 8.181, 4.332]], "O": [[10.242, 7.109, 1.88], [0.291, 0.892, 6.433], [0.86, 1.104, 2.587], [7.54, 4.904, 8.402], [7.817, 7.524, 8.371], [4.695, 9.324, 5.858], [5.425, 4.744, 10.385], [2.231, 4.921, 6.232], [2.442, 0.94, 9.574], [9.444, 0.582, 10.569], [7.994, 10.736, 5.161], [5.241, 3.403, 2.353], [10.759, 3.533, 6.251], [2.769, 7.146, 7.15], [3.229, 5.201, 0.522], [0.095, 2.41, 8.608], [0.66, 10.124, 0.332], [4.185, 2.994, 9.21], [2.552, 3.073, 1.888], [3.512, 7.659, 4.579], [7.313, 2.21, 9.566], [9.711, 7.931, 4.564], [9.592, 8.21, 10.335], [8.776, 1.255, 2.405], [0.245, 9.896, 8.629], [8.173, 6.344, 2.735], [9.724, 9.581, 2.38], [10.684, 5.386, 0.273], [9.732, 9.662, 6.429], [5.314, 5.851, 1.901], [5.168, 8.818, 2.473], [1.282, 8.991, 5.432], [6.216, 10.612, 8.128], [9.914, 4.443, 3.42], [6.976, 9.132, 10.828], [2.666, 7.308, 2.077], [6.437, 2.295, 6.708], [4.861, 8.118, 8.279], [8.024, 4.298, 1.39], [3.567, 5.687, 8.918], [6.988, 8.267, 6.186], [4.612, 3.45, 5.156], [9.459, 3.537, 10.019], [2.395, 9.733, 7.5], [1.655, 7.701, 10.384], [7.555, 8.703, 3.706], [0.286, 6.862, 6.505], [6.068, 6.284, 4.435], [8.692, 1.15, 7.796], [6.223, 1.587, 4.062], [3.533, 1.02, 3.12], [7.234, 6.39, 10.794], [3.181, 5.169, 3.575], [2.043, 3.64, 9.833], [1.94, 2.71, 4.429], [4.713, 7.408, 10.83], [0.744, 5.413, 8.475], [9.047, 2.039, 5.04], [2.286, 2.439, 7.363], [1.128, 6.704, 4.071], [5.386, 5.955, 7.03], [8.647, 5.527, 5.971], [3.737, 9.719, 10.802], [5.724, 0.575, 1.416], [7.253, 3.781, 4.653]], "Si": [[3.724, 4.423, 9.932], [2.688, 2.363, 8.955], [0.682, 2.341, 7.086], [2.217, 1.961, 3.018], [4.221, 6.714, 7.869], [5.674, 6.183, 0.368], [0.366, 7.654, 5.105], [1.466, 5.954, 7.165], [2.656, 6.744, 3.55], [6.029, 2.773, 5.267]], "Ta": [[9.33, 3.961, 5.077], [7.295, 6.228, 7.145], [5.382, 9.667, 0.855], [10.256, 0.321, 1.667]]}}, "run_times": ["melt and quench on the learned potential PET-MAD-S 1.6 (with VASP's single points, to correct its pressure), 6 runs (98 to 101 atoms): 2,833 to 6,405 s each on 4 vCPUs (AMD EPYC, Intel Xeon).", "r²SCAN+rVV10 relaxation in VASP, 6 runs (98 to 101 atoms): 330 to 981 s each on 16 vCPUs (AMD EPYC).", "r²SCAN response to a field in VASP, 4 runs (98 to 101 atoms): 1,371 to 2,541 s each on 16 vCPUs (AMD EPYC).", "r²SCAN+rVV10 force constants in VASP, 4 runs (98 to 101 atoms): 407 to 955 s each on 16 vCPUs (AMD EPYC).", "r²SCAN+rVV10 elastic constants in VASP, 6 runs (98 to 101 atoms): 738 to 1,047 s each on 16 vCPUs (AMD EPYC, Intel Xeon).", "HSE06 levels in VASP, 4 runs (98 to 101 atoms): 117 to 204 s each on 16 vCPUs (AMD EPYC, Intel Xeon).", "r²SCAN optical spectrum in VASP, 4 runs (98 to 101 atoms): 398 to 1,454 s each on 16 vCPUs (AMD EPYC, Intel Xeon)."]}